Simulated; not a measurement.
{"formula": "Te", "space_group": "P6_3mc", "property": "refractive index and optical absorption", "method": {"name": "r²SCAN with spin–orbit coupling, by independent particles, with the shift that would give HSE06's gap without the coupling, and without excitons, local fields or phonons", "program": "dft", "known_error": "In our tests it missed 15 measured gaps of compounds of Tl, Pb or Bi by 0.4 eV on average, mostly too low, and eight refractive indices were 4% too high."}, "notes": ["Each transition is smeared by 0.1 eV, which limits how well an onset is placed.", "The remaining notes are on the crystal's structure and ground state.", "The ground state's two gaps alone don't show whether spin–orbit coupling has inverted the bands."], "caution": "Some of these results are doubtful; see the notes after them.", "values": {"refractive_index_at_long_wavelengths": 7.06, "electronic_permittivity": 49.8, "refractive_index_at_589_nm": 4.04, "refractive_index_at_589_nm_by_polarisation": {"across c": 3.61, "along c": 4.81}, "birefringence_at_long_wavelengths": 0.534, "birefringence_at_589_nm": 1.204, "abbe_number": null, "onset_of_direct_absorption_at_1_per_μm_eV": 0.36, "onset_above_band_gap_eV": 0.07, "onset_of_direct_absorption_at_10_per_μm_eV": 0.58, "direct_absorption_at_589_nm_per_μm": 120, "efficiency_of_an_ideal_solar_cell_0.5_μm_thick_by_direct_absorption_percent": 4.3}, "measured": ["Measured on Te (P3121): electronic permittivity 38 (along c, 298 K).", "Measured on Te (phase not stated): electronic permittivity 23 (single crystal, in the basal plane, wavelength 7-20 um).", "Measured on Te (P3121): electronic permittivity 23 (in the basal plane).", "Measured on Te (trigonal, P3121): refractive index 4.8 (polycrystal, extrapolated to infinite wavelength).", "Measured on Te (P3121): refractive index 4.9 (single crystal, at 4000 nm, in the basal plane).", "Measured on Te (trigonal, P3121): refractive index 6.25 (single crystal, along c, approximate, over 4 to 8 um).", "Measured on Te (trigonal, P3121): refractive index 4.9 (single crystal, in the basal plane, approximate, over 4 to 8 um).", "Measured on Te (P3121): refractive index 6.246 (at 10000 nm, along c, 295 K).", "Measured on Te (P3121): refractive index 4.8 (single crystal, at 10600 nm, light polarisation listed as parallel, [100] acoustic wave).", "Measured on Te (P3121): refractive index 4.8 (in the basal plane, below the absorption edge).", "Measured on Te (P3121): size of the birefringence 1.45 (single crystal)."], "structure": {"cell": {"a": 4.198, "c": 13.204}, "sites": [["Te", "2a", 0, 0, 0], ["Te", "2b", "1/3", "2/3", 0.1394], ["Te", "2b", "1/3", "2/3", 0.7784]], "relaxed_in": "r²SCAN+rVV10", "starting_structure": "a calculated one from the Open Quantum Materials Database"}, "ground_state": {"method": "r²SCAN+rVV10", "program": "dft", "energy_above_hull_meV_per_atom": 82, "magnetic_order": "none"}, "notes_on_the_results": {"notes": ["Every transition is moved up by 0.11 eV, which without the coupling would make the least direct gap 0.37 eV, as in HSE06. The coupling narrows r²SCAN's least direct gap by 0.03 eV, to 0.22 eV, which the shift makes 0.34 eV. It narrows r²SCAN's band gap by 0.08 eV, and the same change turns the 0.37 eV in HSE06 into 0.28 eV.", "The polarisations' onsets lie close together: their spread, from where one reaches 1 per μm to where all do, is 0.04 eV.", "Up to 7 eV, the mean ε₂, smoothed by 0.1 eV, has a peak of 66 at 1.6 eV.", "Light of 589 nm lies above the direct gap, so the index there is the real part of a complex one, which we haven't tested and which can change fast with the wavelength. The mean index doesn't rise from 656 nm to 486, where it is 5.14 and 2.70, so it has no Abbe number.", "Sunlight (AM1.5G) offers 69.0 mA/cm² above the band gap of 0.28 eV, of which a film 500 nm thick on a mirror, with no reflection at its front, absorbs 67.7 by direct transitions. With only the radiative loss of a perfect absorber with that gap, a film's efficiency would be 4.3%.", "Without the coupling, by the same functional and shift, absorption would reach 1 per μm at 0.60 eV, which is 0.23 eV above its band gap of 0.37 eV; at 589 nm the absorption would be 135 per μm and the index 4.40; a film's efficiency would be 7.5%.", "Local fields would lower the index and the absorption most for light polarised perpendicular to its layers. In our tests on four layered semiconductors, that index less the one within the layers was 0.2 to 0.6 too high, so a large birefringence may be half the real one, and a small one many times too small or of the wrong sign. The coupling could be strong enough here to have inverted the bands, which this crystal's symmetry wouldn't show. If it has, this isn't an ordinary insulator's spectrum.", "The onsets share the error of HSE06's gap. In our tests on 27 semiconductors to which it gave under 1 eV, HSE06 missed the measured gap by 0.2 eV on average.", "HSE06's own gap with the coupling is 0.18 eV, where this spectrum takes 0.28.", "The remaining notes are on the crystal's structure and ground state.", "The crystal's relaxation began in space group Cmc2_1 with 6 atoms in the primitive cell, and ended within 0.03 Å of the higher symmetry of space group P6_3mc.", "The crystal lies 82 meV per atom above another structure of this formula, a measured one (COD 9008580) in space group P3_221, whose strongest bonds, judged by their lengths, form chains.", "In r²SCAN+rVV10, a gap as narrow as this crystal's is often half the real one, or less."]}, "run_times": {"this_property": ["r²SCAN single point, 2 runs (6 atoms): 13 s (48 k-points) and 26 s (225 k-points) on 4 vCPUs (Intel Xeon).", "r²SCAN single point with band energies, 3 runs (6 atoms, 120 k-points): from 24 s (bands at 22 k-points) to 54 s (bands at 138 k-points) on 4 vCPUs (Intel Xeon), summing to 1.7 min.", "HSE06 single point with band energies, 3 runs (6 atoms, 96 k-points): from 49 s (bands at 4 k-points) to 2.1 min (bands at 6 k-points) on 16 vCPUs (Intel Xeon), summing to 4.0 min.", "r²SCAN+SOC single point with band energies (6 atoms, 96 k-points, with a search for the band edges over many further k-points): 18 s on 16 vCPUs (Intel Xeon).", "r²SCAN+SOC ground state and band symmetries (6 atoms, 72 k-points): 28 s on 16 vCPUs (Intel Xeon).", "r²SCAN+SOC single point with independent-particle optics (6 atoms, 192 k-points, 5,184-point k-mesh for the optics, 168 bands): 15 min on 16 vCPUs (Intel Xeon).", "r²SCAN single point with independent-particle optics (6 atoms, 192 k-points, 5,184-point k-mesh for the optics, 84 bands): 96 s on 16 vCPUs (AMD EPYC).", "r²SCAN single point with independent-particle optics (6 atoms, 225 k-points, 84 bands, k·p interpolation between the k-points): 57 s on 4 vCPUs (Intel Xeon).", "Together these used 5.8 vCPU-hours."]}}